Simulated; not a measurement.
{"formula": "PuO2", "space_group": "Fm-3m", "property": "lattice thermal conductivity", "of": {"temperature_K": 600}, "method": {"name": "the phonons' Boltzmann equation with three-phonon, four-phonon and isotope scattering but none by spins, and wave-like tunnelling between branches, on forces from r²SCAN", "program": "The DFT code, phono3py 4.13 and FourPhonon 1.3, with our own scripts for the force constants", "known_error": "Our test against measurement left out runs that failed such a check."}, "notes": ["Pu is taken as one isotope, and the defects that radioactive decay leaves in a real crystal, which lower its conductivity, are left out.", "Wavevectors q are in the reciprocal axes of the conventional cell.", "The vibrations are calculated without spin–orbit coupling, which can shift them with such heavy atoms.", "We haven't tested the vibrations of any compound of Np, Pu, Am or Cm against measurement.", "The remaining notes are on the crystal's structure and ground state.", "A partly filled 5f shell has several states in r²SCAN, and a calculation can end in one that is up to 0.1 eV per atom above the lowest, with another gap and another ranking of the magnetic orders.", "r²SCAN puts the filled 5f levels of plutonium too high and the empty ones too low, so the real gap may be much wider than r²SCAN's, as it was by 1.5 to 2 eV in our tests of three dioxides.", "With spin–orbit coupling a gap in r²SCAN is usually too narrow, so it needn't be nearer the real one than the gap without.", "r²SCAN can choose the wrong magnetic order, or give one to a crystal that really has none."], "caution": "Some of these results are doubtful; see the notes after them.", "values": {"conductivity_W_per_m_K": null}, "structure": {"cell": {"a": 5.403}, "sites": [["Pu", "4a", 0, 0, 0], ["O", "8c", 0.25, 0.25, 0.25]], "relaxed_in": "r²SCAN", "starting_structure": "a measured one from the Crystallography Open Database"}, "ground_state": {"method": "r²SCAN", "program": "dft", "energy_above_hull_meV_per_atom": 0, "magnetic_order": "antiferromagnetic"}, "notes_on_the_results": {"notes": ["The conductivity isn't settled, since the fitted force constants miss the cubic forces by 40.6%, where the limit is 25%. That is a failure of the fit, which in a magnet or a metal can come of the electrons changing their state as the atoms move.", "The solution itself came to 6.07 W/(m K), as a mean over directions. That and the figures below may be far off, and count as no values. The force constants were fitted to the forces in 70 randomly displaced supercells, with Born charges found by perturbation theory with PBEsol+U, on the crystal as relaxed in that, with a U of 4 eV on Pu.", "The forces are those of the antiferromagnetic state that was calculated, at 0 K. Its spins then have less symmetry than the crystal, so the fit averages the force constants over their domains, and misses the harmonic forces by 9.4%. Heat that the spins carry is left out, and so is their scattering of phonons. That scattering would lower the lattice's part, above all where the spins are disordered. In our test at 300 K, MnF₂, MnO and MnTe, and NiO and Fe₂O₃ with a U, came out at 0.7 to 1.4 times their measured conductivities, but Cr₂O₃ at 3.4 times.", "The heat capacity is 3.00 MJ/(m³ K). In displacements as large as classical thermal motion's, the cubic forces are 20% of the harmonic ones. The strongest bonds set that figure, which says little of a loosely held atom. Over all the modes, most of which carry little heat, the phonons' widths are on average 5.4% of their frequencies. Four-phonon collisions make 5% of the scattering of those that carry the heat.", "Half of the heat is carried by phonons below 104 cm⁻¹, and nine tenths below 353, in a spectrum that reaches 577. Half is carried by free paths of over 5.5 nm, in modes that hold 6.6% of the heat capacity. Half is carried by phonons that are faster than 2.9 km/s, and half by those that live longer than 2.3 ps. These medians follow whichever modes still carry the heat, so more scattering can raise them.", "By frequency, in steps of 50 cm⁻¹ from zero, the shares of the heat are 21, 27, 17, 3, 2, 7, 11 and 7%, with 4% above 400. By branch, counted from the lowest at each wavevector, the first 6 carry 19, 28, 22, 7, 6 and 11%, and the other 3 together 7%.", "These are the 8 modes with the largest shares of the heat on this mesh of 4,913 wavevectors, each with its number of equivalent wavevectors, its frequency, speed and lifetime, and their joint share: branch 3 at q = (1/17, 1/17, 1/17), ×8, 31 cm⁻¹, 4.9 km/s, 25 ps, 3.4%; branch 1 at q = (1/17, 1/17, 1/17), ×8, 18 cm⁻¹, 2.8 km/s, 37 ps, 1.6%; branch 2 at q = (1/17, 1/17, 1/17), ×8, 18 cm⁻¹, 2.8 km/s, 37 ps, 1.6%; branch 3 at q = (2/17, 0, 0), ×6, 40 cm⁻¹, 5.4 km/s, 13 ps, 1.5%; branch 3 at q = (3/17, 1/17, 1/17), ×24, 62 cm⁻¹, 5.0 km/s, 4.8 ps, 1.5%; branch 2 at q = (3/17, 1/17, 1/17), ×24, 31 cm⁻¹, 2.9 km/s, 14 ps, 1.4%; branch 1 at q = (3/17, 1/17, 1/17), ×24, 29 cm⁻¹, 2.5 km/s, 18 ps, 1.3%; branch 3 at q = (2/17, 2/17, 0), ×12, 52 cm⁻¹, 4.9 km/s, 7.9 ps, 1.2%. The modes nearest Γ also stand for the longer waves that the mesh misses, so their shares, and those of the lowest frequencies, depend on the mesh.", "It would be 5% higher without four-phonon scattering, the same with one isotope of each element, and 1% lower by relaxation times, which treat every collision as resisting the flow. Tunnelling between modes gives 7% of it, or 0.40 W/(m K), which is left out of the shares of the heat above. Our own correction for the longest sound waves, which phono3py's mesh samples poorly, gives 5% of the conductivity. In grains of 100 nm, whose walls scatter every phonon, it is 5.31 W/(m K), or 87% as much. That includes 0.39 W/(m K) of tunnelling, which was calculated again with the walls' scattering added to the modes' widths. Of the heat in those grains, tunnelling aside, half is carried below 115 cm⁻¹ and nine tenths below 358, and the lowest three branches carry 65%. Tunnelling isn't calculated again for the mean values without four-phonon scattering and with one isotope of each element, but is held at 0.40 W/(m K).", "By the fitted force constants, the lowest optical mode at Γ is 310 cm⁻¹, with 88% of its kinetic energy on O and 12% on Pu; and the lowest mode of the waves that double the cell, at L, is 101 cm⁻¹, moving the atoms mostly across the wavevector, with 98% of its kinetic energy on Pu. A mode can be low because its atoms are heavy, so these shares needn't show which atom is held most loosely.", "At 600 K its phonons are strongly damped. Heat then also shifts their frequencies, which is left out, and can change the value by a third or more.", "Its harmonic spectrum, by frozen waves, isn't settled, since shifts of the atoms by about 0.003 Å changed the energy or the moments by more than harmonic forces allow. So its stability isn't known, and the same may have spoilt the numbers here.", "The remaining notes are on the crystal's structure and ground state.", "The ground state's moments on plutonium are the spins alone, without the orbital moments that spin–orbit coupling brings. The real moments on plutonium, and their order, may be quite different, or they may vanish.", "A distortion to a lower symmetry strains the crystal by up to 0.9% and shifts atoms by up to 0.03 Å, which is averaged out in the structure that is given."]}, "run_times": {"this_property": ["Drawing of randomly displaced supercells: 1 s on 4 vCPUs (Intel Xeon).", "r²SCAN single point, 72 runs (spin-polarised): from 2.8 min (18 atoms, 4×4×4 k-mesh) to 26 min (30 atoms, 48 k-points) on 16 vCPUs (AMD EPYC), summing to 11 h.", "r²SCAN single point, 2 runs (18 atoms, 3×3×3 k-mesh, spin-polarised): 6.0 to 6.2 min each on 4 vCPUs (AMD EPYC).", "r²SCAN single point, with its SCF unconverged, 2 runs (spin-polarised): 3.0 min (18 atoms, 72 k-points) and 6.6 min (30 atoms, 48 k-points) on 16 vCPUs (AMD EPYC).", "PBEsol+U single point, 5 runs (6 atoms, spin-polarised): from 4 s (64 k-points, light settings) to 11 s (500 k-points) on 4 vCPUs (AMD EPYC), summing to 31 s.", "PBEsol+U search for the lowest filling of the orbitals, 2 runs (6 atoms, 32 k-points, spin-polarised, light settings): 3 s to 3.0 min each on 4 vCPUs (AMD EPYC).", "PBEsol+U relaxation (6 atoms, 108 k-points, spin-polarised, 5 steps): 16 s on 4 vCPUs (AMD EPYC).", "PBEsol+U single point with band energies, 3 runs (6 atoms, 500 k-points, spin-polarised): from 10 s (bands at 11 k-points) to 13 s (bands at 99 k-points) on 4 vCPUs (AMD EPYC), summing to 35 s.", "PBEsol+U DFPT permittivity and Born charges with their ground state (6 atoms, 196 k-points, 256-point k-mesh for the field's response in a reduced basis, 672-point k-mesh for the sum of the electric susceptibility, spin-polarised): 3.1 min on 4 vCPUs (AMD EPYC).", "phono3py and FourPhonon, phonon Boltzmann transport with three-phonon scattering and randomly sampled four-phonon processes, after a fit of force constants to given forces (3 atoms, 4,913 three-phonon q-points): 1.8 min on 16 vCPUs (AMD EPYC).", "Together these used 175 vCPU-hours."]}}